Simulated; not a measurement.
{"formula": "Ca8Pt2Ga", "space_group": "C2/m", "property": "relaxed structure and formation energy", "method": {"name": "r²SCAN", "program": "our DFT code", "known_error": "On alloys and other crystals with few anions or none in our tests, it missed measured formation enthalpies by 0.05 eV per atom and volumes by 1.5% on average. Its competing phases and elements may have used any of our builds. Put on one zero, their energies agreed within 0.13 meV per atom in nine of ten, but about one magnetic run in fifty ended in another state."}, "notes": ["A learned potential took the relaxation's first steps, and DFT finished it. No distortion of lower symmetry was looked for, except any that an order of spins or orbitals brings, so the crystal may be unstable against one.", "The values with spin–orbit coupling rest on a further run, with no atom moved. All the others leave it out. In our tests on six compounds, our DFT code and VASP differed by 0.01 eV per atom on average in the coupling's effect on the formation energy.", "The hull is built from a list of measured and predicted phases of these elements, in the same method. Most of those were relaxed by a learned potential and then loosely by DFT, which in a few left the potential's cell as it was.", "In our tests the cohesive energies of 22 transition metals missed by 0.4 eV per atom on average, and a compound carries its elements' errors in proportion.", "The states at the Fermi level are averaged over about 0.1 eV.", "A label such as Ca1 counts that element's sites, in the structure's order.", "The formation energy is relative to fcc Ca, fcc Pt and α-Ga.", "Our list of phases has no other structure of this formula, so none was compared."], "caution": "Some of these results are doubtful; see the notes after them.", "values": {"formation_energy_eV_per_atom": -0.51, "energy_above_hull_meV_per_atom": 77, "cohesive_energy_eV_per_atom": 3.32, "band_gap_eV": 0.0, "states_at_fermi_level_per_eV_per_atom": 0.61, "unenhanced_sommerfeld_coefficient_mJ_per_K2_per_mol_of_atoms": 1.44, "density_g_per_cm3": 3.91, "volume_Å3_per_atom": 30.11, "magnetic_order": "none", "formation_energy_with_spin_orbit_eV_per_atom": -0.495, "band_gap_with_spin_orbit_eV": 0.0, "states_at_fermi_level_with_spin_orbit_per_eV_per_atom": 0.61, "dimensions_of_bonding": 3, "is_polar": false, "nearest_neighbours_Å": {"Ca–Pt": 2.97, "Ca–Ga": 3.18}, "neighbours": {"Ca1": "2 Pt at 3.02 Å, 1 Ga at 3.18 Å and 8 Ca at 3.57 to 3.89 Å", "Ca2": "2 Pt at 3.06 Å, 1 Ga at 3.28 Å and 8 Ca at 3.49 to 3.89 Å", "Ca3": "2 Pt at 2.97 and 2.99 Å (109° apart), 8 Ca at 3.41 to 3.89 Å and 2 Ga at 3.72 and 3.79 Å", "Pt": "8 Ca at 2.97 to 3.06 Å [square antiprism]", "Ga": "12 Ca (4 at 3.18 to 3.28 and 8 at 3.72 to 3.79 Å) [cuboctahedron]"}, "lowest_mixture_of_other_formulas": [{"formula": "Ca5Pt2", "space_group": "C2/c", "share_of_atoms": 0.579, "formation_energy_eV_per_atom": -0.738, "structure_is_from": "the Materials Project"}, {"formula": "Ca28Ga11", "space_group": "Imm2", "share_of_atoms": 0.322, "formation_energy_eV_per_atom": -0.362, "structure_is_from": "the Materials Project"}, {"formula": "Ca5Pt", "space_group": "Pnma", "share_of_atoms": 0.099, "formation_energy_eV_per_atom": -0.432, "structure_is_by_analogy": true}], "energy_above_that_mixture_meV_per_atom": 77}, "structure": {"cell": {"a": 9.046, "b": 13.275, "c": 5.682, "beta": 103.89}, "sites": [["Ca", "4g", 0, 0.2395, 0], ["Ca", "4i", 0.3717, 0, 0.196], ["Ca", "8j", 0.1944, 0.1328, 0.5827], ["Pt", "4h", 0, 0.3155, 0.5], ["Ga", "2a", 0, 0, 0]], "relaxed_in": "r²SCAN", "before_relaxation": {"source": "a calculated one from the Alexandria database", "space_group": "C2/m", "cell": {"a": 9.066, "b": 13.32, "c": 5.734, "beta": 104.12}, "sites": [["Ca", "4g", 0, 0.2394, 0], ["Ca", "4i", 0.3733, 0, 0.1967], ["Ca", "8j", 0.1957, 0.1325, 0.5845], ["Pt", "4h", 0, 0.3152, 0.5], ["Ga", "2a", 0, 0, 0]]}}, "notes_on_the_results": {"notes": ["In a separate calculation of its elastic constants at 0 K, a strain lowered the structure's energy, so it came out mechanically unstable. These values are for it undistorted.", "No moments survive from a start with parallel spins."]}, "run_times": {"relaxation_and_ground_state": ["The learned potential PET-MAD, first guess at the structure, which DFT may not use (11 atoms): 15 s on 4 vCPUs (AMD EPYC).", "Our DFT code, r²SCAN single point, 2 runs (11 atoms): 17 s (96 k-points, light settings) and 24 s (30 k-points, spin-polarised) on 4 vCPUs (AMD EPYC).", "Our DFT code, r²SCAN single point, 2 runs (11 atoms): 9 s (288 k-points) and 9 s (96 k-points, spin-polarised, light settings) on 16 vCPUs (AMD EPYC).", "Our DFT code, r²SCAN relaxation (11 atoms, 128 k-points, 4 steps): 13 s on 16 vCPUs (AMD EPYC).", "Our DFT code, r²SCAN single point with band energies (11 atoms, 160 k-points, bands at 219 k-points): 15 s on 16 vCPUs (AMD EPYC).", "Our DFT code, r²SCAN single point with density of states (11 atoms, 75 k-points, 600-point k-mesh for the density of states): 12 s on 16 vCPUs (AMD EPYC).", "Our DFT code, r²SCAN+SOC single point with density of states (11 atoms, 75 k-points, 600-point k-mesh for the density of states): 54 s on 16 vCPUs (AMD EPYC).", "Together these used 34 vCPU-minutes."]}}